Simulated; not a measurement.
{"formula": "C9H12BrNO3S", "space_group": "P-1", "property": "refractive index and optical absorption", "method": {"name": "r²SCAN+rVV10 by independent particles, moved to HSE06's gap, without excitons, local fields, phonons or spin–orbit coupling", "program": "dft", "known_error": "In our tests on three crystals of molecules or rare-gas atoms the refractive index was 6 to 9% too high, partly because their relaxed cells are denser than the measured ones."}, "notes": ["The onsets rest on HSE06's gap, which is too narrow in such crystals, and leave out excitons, which lower a real edge and so take back much of that error, or reverse it. In our two tests, that gap lay 0.3 and 0.4 eV above the measured edge of absorption.", "Coordinates of k are in the reciprocal axes of the conventional cell.", "The remaining notes are on the crystal's structure and ground state.", "In a crystal of molecules, the gap in r²SCAN+rVV10 was typically 35 to 45% narrower than by G₀W₀ in our tests."], "values": {"refractive_index_at_long_wavelengths": 1.69, "electronic_permittivity": 2.84, "refractive_index_at_589_nm": 1.7, "refractive_index_at_589_nm_by_polarisation": {"at 37° from c": 1.67, "at 61° from a": 1.7, "at 32° from b": 1.74}, "birefringence_at_long_wavelengths": 0.059, "birefringence_at_589_nm": 0.065, "abbe_number": 53, "onset_of_direct_absorption_at_1_per_μm_eV": 5.97, "onset_above_band_gap_eV": 0.09, "onset_of_direct_absorption_at_10_per_μm_eV": 6.1, "direct_absorption_at_589_nm_per_μm": 0, "efficiency_of_an_ideal_solar_cell_0.5_μm_thick_by_direct_absorption_percent": 0.0}, "structure": {"cell": {"a": 5.687, "b": 9.523, "c": 10.565, "alpha": 114.96, "beta": 89.65, "gamma": 99.74}, "sites": [["C", "2i", 0.0483, 0.2613, 0.2052], ["C", "2i", 0.0218, 0.6011, 0.7605], ["C", "2i", 0.1728, 0.8503, 0.7935], ["C", "2i", 0.2078, 0.0281, 0.8637], ["C", "2i", 0.2414, 0.8027, 0.638], ["C", "2i", 0.267, 0.7123, 0.1165], ["C", "2i", 0.2867, 0.6289, 0.7407], ["C", "2i", 0.3196, 0.6445, 0.6], ["C", "2i", 0.4285, 0.945, 0.6566], ["H", "2i", 0.087, 0.5125, 0.2621], ["H", "2i", 0.0394, 0.0709, 0.8874], ["H", "2i", 0.227, 0.2351, 0.1926], ["H", "2i", 0.1524, 0.7754, 0.1956], ["H", "2i", 0.214, 0.5473, 0.5113], ["H", "2i", 0.197, 0.5861, 0.0709], ["H", "2i", 0.321, 0.0738, 0.9612], ["H", "2i", 0.2853, 0.7523, 0.0336], ["H", "2i", 0.4583, 0.9578, 0.5604], ["H", "2i", 0.3946, 0.5546, 0.7594], ["H", "2i", 0.4022, 0.0649, 0.3012], ["H", "2i", 0.5076, 0.6522, 0.5774], ["O", "2i", 0.2999, 0.351, 0.9023], ["O", "2i", 0.3599, 0.7931, 0.8392], ["O", "2i", 0.4849, 0.276, 0.6737], ["N", "2i", 0.3238, 0.0747, 0.7579], ["S", "2i", 0.4482, 0.258, 0.8017], ["Br", "2i", 0.0289, 0.2099, 0.4846]], "relaxed_in": "r²SCAN+rVV10", "starting_structure": "a measured one from the Crystallography Open Database"}, "ground_state": {"method": "r²SCAN+rVV10", "program": "dft", "energy_above_hull_meV_per_atom": 305, "magnetic_order": "none"}, "notes_on_the_results": {"notes": ["Every transition is moved up by 1.12 eV, which makes the least direct gap 5.97 eV, as in HSE06. The band gap in HSE06 is 5.87 eV, and without phonons nothing is absorbed between the two.", "The transition across r²SCAN+rVV10's least direct gap, at a point near k = (−0.07, 0.15, 0.25), is weak: its Kane energy 2|p|²/m is 0.16 eV, as a mean over polarisations. The first transition at that point whose mean Kane energy is 1 eV or more lies 2.47 eV higher.", "Some polarisation reaches 1 per μm at 5.97 eV, and at 6.21 eV all of them do, a spread of 0.24 eV. The first polarisation lies at 31° from b and the last at 12° from c, 78° apart.", "Up to 13 eV, the mean ε₂, smoothed by 0.1 eV, has peaks of 1.4 at 6.3 eV and 2.7 at 9.0 eV.", "The remaining notes are on the crystal's structure and ground state.", "Its volume ends 8% smaller than in the measured structure from which it began. The calculation leaves out thermal and zero-point expansion."]}, "run_times": {"this_property": ["HSE06 single point with band energies (54 atoms, 12 k-points, bands at 5 k-points): 29 s on 16 vCPUs (AMD EPYC).", "r²SCAN+rVV10 single point with independent-particle optics (54 atoms, 36 k-points, 18-point k-mesh for the optics, 211 bands, k·p interpolation between the k-points): 32 s on 16 vCPUs (AMD EPYC).", "r²SCAN+rVV10 single point with independent-particle optics (54 atoms, 36 k-points, 1 k-point for the optics, 86 empty bands): 28 s on 16 vCPUs (AMD EPYC).", "Together these used 24 vCPU-minutes."]}}